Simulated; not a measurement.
{"formula": "Y2Au4CdIn", "space_group": "P4/mmm", "property": "Bader charges", "method": {"name": "r²SCAN, with Bader's analysis of the density", "program": "our DFT code", "known_error": "In our tests on over 100 crystals, our DFT code's and VASP's mean charges of an element differed by 0.01 e in the median, and by about 0.3 e at most, in perchlorates, where our DFT code's match a calculation with all the electrons."}, "notes": ["A Bader charge is not an oxidation state: in a salt it's usually smaller, and in an alloy it also counts how the atoms share the space.", "Our own script averages the atoms' charges, and gives any maximum of the density on a bond between two like atoms of a non-metal or metalloid to those atoms.", "Electrons between the atoms, as in an electride, count as an atom's unless the density has a maximum there.", "The values leave out spin–orbit coupling."], "structure": {"cell": {"a": 4.907, "c": 6.935}, "sites": [["Y", "1a", 0, 0, 0], ["Y", "1d", 0.5, 0.5, 0.5], ["Au", "4i", 0, 0.5, 0.2514], ["Cd", "1b", 0, 0, 0.5], ["In", "1c", 0.5, 0.5, 0]], "relaxed_in": "r²SCAN", "starting_structure": "a calculated one from the Open Quantum Materials Database"}, "values": {"mean_charges_e": {"Y": 1.8, "Au": -1.07, "Cd": 0.3, "In": 0.4}, "mean_basin_volumes_Å3": {"Y": 14.5, "Au": 25.1, "Cd": 18.4, "In": 19.4}}, "ground_state": {"method": "r²SCAN", "program": "our DFT code", "energy_above_hull_meV_per_atom": 2, "magnetic_order": "none"}, "run_times": {"this_property": ["Our DFT code, r²SCAN single point with Bader charges (8 atoms, 490 k-points): 30 s on 4 vCPUs (Intel Xeon)."]}}